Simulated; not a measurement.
{"formula": "SiB6", "space_group": "Pm-3m", "property": "relaxed structure and ground state", "method": {"name": "LDA", "program": "dft", "in_general": "The crystal is relaxed with density functional theory in a plane-wave PAW code, using LDA, the local density approximation, with spin. DFT starts from a learned potential's guess (PET-MAD or PET-OMat) where that lies near the starting structure, and from the starting structure too where the guess goes far. A few collinear magnetic orders are tried wherever a moment survives, and the relaxation keeps the starting symmetry unless such an order lowers it. All this is at 0 K, for perfectly ordered crystals, without zero-point energy, spin–orbit coupling, a Hubbard U or long-range dispersion forces.", "caveats": ["Its PAW files were made for PBE, and in tests two programs' LDA formation energies typically differed by 0.01 eV per atom, and by 0.02 in oxides."]}, "caution": "Some of these results are doubtful; see the notes after them.", "values": {"volume_Å3_per_atom": 9.72, "density_g_per_cm3": 2.27, "formation_energy_eV_per_atom": 0.48, "band_gap_eV": 0.15, "least_direct_gap_eV": 0.61, "magnetic_order": "none"}, "structure": {"cell": {"a": 4.082}, "sites": [["Si", "1a", 0, 0, 0], ["B", "6f", 0.2005, 0.5, 0.5]], "relaxed_in": "LDA", "starting_structure": "a calculated one from the Materials Project", "before_relaxation": {"space_group": "Pm-3m", "cell": {"a": 4.134}, "sites": [["Si", "1a", 0, 0, 0], ["B", "6f", 0.2, 0.5, 0.5]]}}, "notes_on_the_results": {"notes": ["Relaxed SiB₆: space group Pm-3m, 7 atoms in the primitive cell, 9.72 Å³ per atom, 2.27 g/cm³", "Neighbours: Si has 24 B at 3.00 Å. B has 5 B (1 at 1.64 and 4 at 1.73 Å).", "Formation energy: 0.480 eV per atom, from Si (space group Fd-3m) and α-rhombohedral B (space group R-3m).", "Magnetism: no moments survive from a start with parallel spins.", "Band gap (LDA): 0.15 eV, indirect, from X to M. The least direct gap is 0.61 eV, at X."], "on_the_method": {"caveats": ["This cubic structure comes from an early report, and calculations find it mechanically unstable. Real SiB₆ is a far larger, disordered orthorhombic crystal."]}}, "run_times": {"this_calculation": ["The learned potential PET-MAD, first guess at the structure, which DFT may not use (7 atoms): 17 s on 4 vCPUs (AMD EPYC).", "LDA single point, 3 runs (7 atoms): from 4 s (256 k-points, spin-polarised, light settings) to 6 s (128 k-points, spin-polarised) on 4 vCPUs (Intel Xeon), summing to 14 s.", "LDA relaxation, 2 runs (7 atoms): 4 s (9×9×9 k-mesh, 2 steps) and 7 s (256 k-points, 7 steps) on 4 vCPUs (Intel Xeon).", "LDA single point with band energies, 2 runs (7 atoms, 500 k-points): 6 s (bands at 32 k-points) and 7 s (bands at 102 k-points) on 4 vCPUs (Intel Xeon).", "Together these used 3.7 vCPU-minutes."]}}